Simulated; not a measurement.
{"series": "Guests put into the same voids of amorphous Ru₅₀Zr₅₀, in which only the guest changes", "guest": "B", "host": "amorphous Ru₅₀Zr₅₀", "what": "One extra B atom, put in turn into each cell's roomiest void and the roomiest that lies 4.5 Å or more from that, and the lowest way that was found out of the place in which it comes to rest. That can be the site of a host atom, which it has pushed away. These are single hops, often uphill or with neighbours moving too, and not a path across the film.", "method": "Plane-wave PAW DFT in our DFT code, in neutral cells at the host's own lattice, with a Gaussian smearing of 0.1 eV and no vibrational terms. r²SCAN relaxed the atoms to about 0.025 eV/Å, and ran climbing-image elastic bands to 0.06, at the one k-point (¼, ¼, ¼) and without the program's default test that a top has only one unstable direction. Its energies are single points with a search for lower electronic states, on a shifted 2×2×2 mesh, with a smooth cutoff centred on 510 eV, and are extrapolated to no smearing. PBEsol and RPBE have the same structures, scaled to the host's volume in that functional, with no relaxation or search of their own, so a very low barrier can come out negative. They start from r²SCAN's state, or for a foreign guest from V to Ni afresh, with a moment on it.", "search": "The learned potential PET-MAD-S 1.6 let the guest fall, up to six times, to any lower state that it found within 2 Å or behind a barrier under 0.3 eV. It then pulled it in up to 16 directions until it rested in a well 2 Å or more away, and relaxed up to six of those paths. r²SCAN ran up to four of the lowest. From r²SCAN's start, another learned potential then made bands to up to 32 points around the guest, and r²SCAN ran up to three of the lowest. Where r²SCAN met a lower start, both searches proposed again from there, for up to six rounds in all. r²SCAN's lowest band from the last start that moves the guest 1.8 Å or more is given, with any that ends in a well preferred.", "definitions": "The solution energy is the cell's with the guest, less the host's and that of an atom of the guest's element. Where the host relaxed to a lower state once the guest was taken out, that state is the reference (host_settled_by_eV). The barrier is the path's top over its start, and the top over the element is the sum of those two. Any settling of the glass along the path counts in its top and end. An element's reference is its crystal, relaxed in each functional: α-rhombohedral B. A rate is (kT/h) exp(−barrier/kT), with that prefactor assumed, for a guest that is already at the start. It ignores the hop back, and so is no rate of diffusion. Neighbours lie within 0.45 Å of the sum of the two covalent radii. Charges and volumes are Bader's, and are null where the program warned of unstable basins at or beside the guest, and for Be, whose charges proved erratic. Moments are Hirshfeld's, and in a host that is otherwise no magnet a small one on the cell alone may be an artefact. atoms_near lists those within 3.6 Å of the guest, by their x, y and z from it in Å. band is at the one k-point, and gives each image's distance of the guest from its start in Å, and its energy in eV. Of the other bands, an unfinished one was usually stopped as too high, so its top is no saddle, and one to no well ends under 0.05 eV below its top. band's_warnings are the program's own codes. estimated_change_at_a_relaxed_volume_eV comes from the pressures and the bulk modulus, and isn't included in any value.", "lab_check": "This missed its check. In 16 scored cases in glasses of metals alone, the main method's mean barrier was on average 48% from the measured activation energy of diffusion (Hahn et al., 1987; Dörner and Mehrer, 1991; Sharma et al., 1994; Faupel et al., 2003; Rigoni et al., 2024), and too low in all, where our mark was 20%. So these single hops' barriers and rates shouldn't be taken for those of long-range diffusion. Changes between guests in one glass were off by a mean of 0.18 eV, or 65% of their measured size, and 8 of the 8 over 0.3 eV had the right sign. Ag's mean barrier in CuZr was 32% over a doubtful measurement that we had set aside beforehand. No solution energy was checked.", "known_errors": "Sites differ, so in nitrides and carbides a case's mean solution energy has a standard error of about 0.24 eV (34% of its typical size), and its mean barrier one of 0.23 eV (18%). In other hosts those are 0.16 eV (26%) and 0.18 eV (16%). A missed path leaves a barrier too high, and a missed site leaves a solution energy too high and usually its barrier too low. A settling of the glass that no run exposed counts as binding, and leaves a solution energy too low. The later rounds of the search lowered the first round's top by over 0.1 eV in 161 of 791 voids. In 5% of hops the motion across the top is chiefly the host's, so the barrier of the guest's own step may differ. In 15 cases, a search twice as hard from another seed moved 90 solution energies by a mean of 0.24 eV (31% of their mean size): 22 down and 14 up by over 0.1 eV, and at worst by 2.0. It moved 88 barriers by a mean of 0.29 eV (22% of their mean size): 22 down and 24 up by over 0.1 eV, and at worst by 2.5. It moved those 15 cases' mean barriers by a mean of 0.16 eV (12% of their mean size). Going from the one k-point to the mesh moved 1309 barriers of voids and vacancies by a mean of 0.05 eV (5% of their mean size), and a 3×3×3 mesh then moved 16 voids' barriers by a mean of 0.02 eV (1% of their mean size). VASP's r²SCAN, on the same structures, differed from 23 barriers by a mean of 0.005 eV (0.5% of their mean size). The test of a top's order left 13 voids' barriers unchanged, 12 of them in metallic glasses. Three more, in trial cells of nitrides, gave no comparison, as the repeat found a lower start. No larger cell was tried.", "the_host": {"cells": "3 periodic cells with no surface, chosen from four or five for a low energy and no strong Bragg peak, though so small a cell can be partly ordered or demixed. Learned potentials quenched them from the melt (NEP89, under 1 GPa, at about 7 and 30 K/ps; PET-MAD-S 1.6 at about 50 K/ps). The learned PET-MAD-S 1.6 annealed each briefly and kept whichever of 570 or more local disturbances, swaps of unlike atoms among them, lowered it, and r²SCAN relaxed it to about zero stress. Such a glass can still settle further, and a deposited film can be more porous, less pure or crystalline.", "atoms_in_a_cell": {"Ru": 50, "Zr": 50}, "in_r²SCAN_without_spin": {"density_g_cm3": 8.82, "one_cell's_rough_bulk_modulus_GPa": 170, "states_at_the_Fermi_level_per_eV_and_atom": 0.71}}, "over_the_voids": {"solution_energy_eV": {"count": 6, "mean": {"r²SCAN": -0.78, "PBEsol": -0.81, "RPBE": -0.71}, "r²SCAN's_standard_error": 0.09, "methods'_agreement_beyond_0.05_eV": {"on_each_member's_sign": {"agree": 6, "disagree": 0}, "on_each_pair's_order": {"agree": 12, "disagree": 0, "too_close_to_tell": 3}}}, "barrier_eV": {"count": 6, "mean": {"r²SCAN": 0.72, "PBEsol": 0.75, "RPBE": 0.68}, "r²SCAN's_range": [0.49, 0.99], "r²SCAN's_standard_error": 0.08, "methods'_agreement_beyond_0.05_eV": {"on_each_member's_sign": {"agree": 6, "disagree": 0}, "on_each_pair's_order": {"agree": 14, "disagree": 0, "too_close_to_tell": 1}}}, "top_over_the_element_eV": {"count": 6, "mean": {"r²SCAN": -0.06, "PBEsol": -0.05, "RPBE": -0.03}, "r²SCAN's_range": [-0.39], "r²SCAN's_standard_error": 0.08, "methods'_agreement_beyond_0.05_eV": {"on_each_member's_sign": {"agree": 3, "disagree": 0, "too_close_to_tell": 3}, "on_each_pair's_order": {"agree": 11, "disagree": 1, "too_close_to_tell": 3}}}}, "voids": [{"cell": 1, "solution_energy_eV": {"r²SCAN": -0.96, "PBEsol": -1.06, "RPBE": -0.9}, "barrier_eV": {"r²SCAN": 0.99, "PBEsol": 1.16, "RPBE": 0.96}, "top_over_the_element_eV": {"r²SCAN": 0.03, "PBEsol": 0.11, "RPBE": 0.06}, "end_over_start_eV": {"r²SCAN": 0.38, "PBEsol": 0.31, "RPBE": 0.34}, "log10_of_the_hop's_rate_per_s": {"100 °C": {"r²SCAN": -0.5, "PBEsol": -2.8, "RPBE": -0.1, "spread": 2.7}, "400 °C": {"r²SCAN": 5.7, "PBEsol": 4.5, "RPBE": 5.9, "spread": 1.4}}, "in_r²SCAN": {"start's_distance_from_the_void_Å": 0.3, "at_the_start": {"neighbours": {"Ru": {"count": 4, "shortest_Å": 2.14, "mean_Å": 2.28}, "Zr": {"count": 4, "shortest_Å": 2.38, "mean_Å": 2.48}}, "charge_e": -0.77, "volume_Å³": 9.6, "moment_μB": 0.0, "atoms_near": "Ru 1.62 -0.04 -1.39; Ru 0.44 0.15 2.09; Ru -1.87 1.07 0.67; Zr -1.23 0.69 -1.92; Zr 0.98 2.29 0.17; Zr 1.55 -1.93 0.39; Zr -1.60 -1.72 0.92; Ru -0.43 -2.00 -1.57; Zr 3.05 0.75 1.67"}, "host_atoms_displaced_over_1_Å_at_the_start": {}, "rise_in_the_cell's_pressure_on_insertion_GPa": 0.43, "estimated_change_at_a_relaxed_volume_eV": {"solution_energy": -0.01, "barrier": -0.03}, "at_the_top": {"neighbours": {"Ru": {"count": 3, "shortest_Å": 1.97, "mean_Å": 2.04}, "Zr": {"count": 3, "shortest_Å": 2.47, "mean_Å": 2.53}}, "charge_e": -0.44, "volume_Å³": 9.5, "moment_μB": 0.0, "atoms_near": "Ru 1.34 -1.33 0.55; Ru -1.62 -0.08 -1.30; Ru -0.17 2.08 0.00; Zr 1.40 0.86 -1.85; Zr -1.83 -0.94 1.43; Zr 1.29 0.70 2.16; Zr -1.13 -2.74 -1.16; Ru -1.56 1.41 2.73"}, "moving_most_across_the_top": "the guest", "at_the_end": {"neighbours": {"Ru": {"count": 4, "shortest_Å": 2.06, "mean_Å": 2.21}, "Zr": {"count": 4, "shortest_Å": 2.49, "mean_Å": 2.6}}, "charge_e": -0.62, "volume_Å³": 9.5, "moment_μB": 0.0}, "jump_Å": 3.77, "neighbours_left_behind": 6, "other_atoms_that_moved_over_1_Å": ["Ru 1.1"], "band": [[0.0, 0.0], [0.1, 0.08], [0.6, 0.64], [1.4, 0.98], [2.1, 1.08], [2.4], [2.7, 1.04], [3.1, 1.06], [3.4, 0.78], [3.7, 0.56], [3.8, 0.43]], "other_bands'_tops_eV": ["1.14", "1.45", "1.07 (to no well)", "1.26 (unfinished)", "1.45 (unfinished)"], "moved_with_spin": false, "rise_in_the_cell's_pressure_from_start_to_top_GPa": 0.56}}, {"cell": 1, "solution_energy_eV": {"PBEsol": -1.12, "RPBE": -0.96}, "barrier_eV": {"r²SCAN": 0.89, "PBEsol": 0.92, "RPBE": 0.82}, "top_over_the_element_eV": {"r²SCAN": -0.2, "PBEsol": -0.2, "RPBE": -0.14}, "end_over_start_eV": {"r²SCAN": 0.55, "PBEsol": 0.45, "RPBE": 0.41}, "log10_of_the_hop's_rate_per_s": {"100 °C": {"r²SCAN": 0.8, "PBEsol": 0.5, "RPBE": 1.8, "spread": 1.3}, "400 °C": {"r²SCAN": 6.5, "PBEsol": 6.3, "RPBE": 7.0, "spread": 0.7}}, "in_r²SCAN": {"start's_distance_from_the_void_Å": 4.8, "at_the_start": {"neighbours": {"Ru": {"count": 4, "shortest_Å": 2.06, "mean_Å": 2.12}, "Zr": {"count": 4, "shortest_Å": 2.67, "mean_Å": 2.75}}, "charge_e": -0.44, "volume_Å³": 9.1, "moment_μB": 0.0, "atoms_near": "Ru -1.14 -1.67 -0.43; Ru -0.67 1.75 0.98; Ru 1.88 1.01 -0.14; Ru -0.29 0.81 -1.97; Zr 1.54 -1.49 -1.58; Zr 1.02 -1.77 1.73; Zr -2.57 0.47 -0.73; Zr -1.71 -0.44 2.35; Zr 1.77 1.27 2.52; Zr 0.10 3.40 -1.07"}, "host_atoms_displaced_over_1_Å_at_the_start": {"Ru": 1}, "rise_in_the_cell's_pressure_on_insertion_GPa": 0.44, "estimated_change_at_a_relaxed_volume_eV": {"solution_energy": -0.01, "barrier": -0.01}, "at_the_top": {"neighbours": {"Ru": {"count": 3, "shortest_Å": 2.03, "mean_Å": 2.05}, "Zr": {"count": 3, "shortest_Å": 2.49, "mean_Å": 2.58}}, "charge_e": -0.47, "volume_Å³": 9.8, "moment_μB": 0.0, "atoms_near": "Ru -0.98 -1.49 -0.96; Ru -1.42 1.47 -0.16; Ru 1.49 1.05 -0.95; Zr 0.80 -2.04 1.19; Zr 1.44 1.04 1.83; Zr -2.11 -0.76 1.50; Ru -0.65 0.67 -2.81; Zr 1.23 -1.65 -2.28; Zr -3.02 0.01 -1.77; Ru 0.03 -0.18 3.54"}, "moving_most_across_the_top": "the guest", "at_the_end": {"neighbours": {"Ru": {"count": 3, "shortest_Å": 2.06, "mean_Å": 2.18}, "Zr": {"count": 4, "shortest_Å": 2.38, "mean_Å": 2.51}}, "charge_e": -0.81, "volume_Å³": 10.9, "moment_μB": 0.0}, "jump_Å": 3.43, "neighbours_left_behind": 6, "other_atoms_that_moved_over_1_Å": ["Ru 1.1"], "band": [[0.0, 0.0], [0.1, 0.16], [0.4, 0.53], [0.8, 0.83], [1.4, 0.45], [1.8, 0.07], [1.9, 0.02], [2.1, 0.04], [2.6, 0.55], [3.1, 0.69], [3.4, 0.48]], "band's_warnings": ["neb_end_point"], "other_bands'_tops_eV": ["0.83", "0.83", "0.84", "1.12 (unfinished)", "1.17 (unfinished)", "1.22 (unfinished)"], "moved_with_spin": false, "rise_in_the_cell's_pressure_from_start_to_top_GPa": 0.22}}, {"cell": 2, "solution_energy_eV": {"r²SCAN": -0.88, "PBEsol": -0.82, "RPBE": -0.79}, "barrier_eV": {"r²SCAN": 0.49, "PBEsol": 0.45, "RPBE": 0.42}, "top_over_the_element_eV": {"r²SCAN": -0.39, "PBEsol": -0.37, "RPBE": -0.38}, "end_over_start_eV": {"r²SCAN": -0.3, "PBEsol": -0.45, "RPBE": -0.31}, "log10_of_the_hop's_rate_per_s": {"100 °C": {"r²SCAN": 6.3, "PBEsol": 6.8, "RPBE": 7.3, "spread": 1.0}, "400 °C": {"r²SCAN": 9.5, "PBEsol": 9.7, "RPBE": 10.0, "spread": 0.5}}, "in_r²SCAN": {"start's_distance_from_the_void_Å": 0.2, "at_the_start": {"neighbours": {"Ru": {"count": 2, "shortest_Å": 2.08, "mean_Å": 2.19}, "Zr": {"count": 5, "shortest_Å": 2.38, "mean_Å": 2.51}}, "charge_e": -1.24, "volume_Å³": 12.7, "moment_μB": 0.0, "atoms_near": "Ru -1.47 0.87 -1.18; Ru 0.00 -1.47 1.79; Zr 2.26 -0.60 0.43; Zr -0.20 -2.20 -1.00; Zr 0.03 1.68 1.86; Zr -2.30 -0.22 1.03; Zr 0.85 2.37 -0.98; Zr 1.21 0.03 -2.86"}, "host_atoms_displaced_over_1_Å_at_the_start": {}, "rise_in_the_cell's_pressure_on_insertion_GPa": 0.56, "estimated_change_at_a_relaxed_volume_eV": {"solution_energy": -0.01, "barrier": 0.0}, "at_the_top": {"neighbours": {"Ru": {"count": 2, "shortest_Å": 1.97, "mean_Å": 1.99}, "Zr": {"count": 4, "shortest_Å": 2.49, "mean_Å": 2.53}}, "charge_e": -0.67, "volume_Å³": 11.0, "moment_μB": 0.0, "atoms_near": "Ru 1.66 0.78 0.72; Ru -1.80 -0.65 -0.59; Zr -1.48 1.97 -0.36; Zr 1.28 -1.94 1.00; Zr -0.85 0.39 2.36; Zr 0.46 -0.95 -2.33; Ru 0.43 2.13 -2.47; Zr -0.96 -3.33 -0.55; Ru 2.90 -1.52 -1.27"}, "moving_most_across_the_top": "the guest", "at_the_end": {"neighbours": {"Ru": {"count": 3, "shortest_Å": 2.21, "mean_Å": 2.27}, "Zr": {"count": 6, "shortest_Å": 2.59, "mean_Å": 2.72}}, "charge_e": -0.89, "volume_Å³": 11.7, "moment_μB": 0.0}, "jump_Å": 2.31, "neighbours_left_behind": 3, "other_atoms_that_moved_over_1_Å": ["Zr 2.0", "Ru 1.5", "Ru 1.3"], "band": [[0.0, 0.0], [0.1, 0.06], [0.2, 0.21], [0.3, 0.1], [0.6, 0.09], [1.5, 0.45], [1.8, 0.2], [2.0, -0.21], [2.0, -0.4], [2.0, -0.41], [2.3, -0.41]], "band's_warnings": ["neb_end_point"], "other_bands'_tops_eV": ["0.70", "0.71", "0.71", "0.70 (unfinished)", "1.10 (unfinished)"], "moved_with_spin": false, "rise_in_the_cell's_pressure_from_start_to_top_GPa": 0.04}}, {"cell": 2, "solution_energy_eV": {"r²SCAN": -0.59, "RPBE": -0.55}, "barrier_eV": {"r²SCAN": 0.59, "PBEsol": 0.54, "RPBE": 0.56}, "top_over_the_element_eV": {"r²SCAN": 0.01, "PBEsol": -0.03, "RPBE": 0.01}, "end_over_start_eV": {"r²SCAN": 0.42, "PBEsol": 0.29, "RPBE": 0.33}, "log10_of_the_hop's_rate_per_s": {"100 °C": {"r²SCAN": 4.9, "PBEsol": 5.6, "RPBE": 5.3, "spread": 0.7}, "400 °C": {"r²SCAN": 8.7, "PBEsol": 9.1, "RPBE": 9.0, "spread": 0.4}}, "in_r²SCAN": {"start's_distance_from_the_void_Å": 1.2, "at_the_start": {"neighbours": {"Ru": {"count": 2, "shortest_Å": 2.12, "mean_Å": 2.32}, "Zr": {"count": 5, "shortest_Å": 2.32, "mean_Å": 2.45}}, "charge_e": -1.38, "volume_Å³": 13.3, "moment_μB": 0.0, "atoms_near": "Ru -1.24 -0.71 1.57; Zr 1.35 -0.68 -1.75; Zr 1.82 -0.89 1.36; Zr -1.73 1.71 0.37; Zr 1.56 1.97 -0.07; Zr -1.72 -1.02 -1.52; Ru -0.35 1.50 -1.99; Zr 0.41 -3.51 -0.15; Zr -0.02 1.17 3.36"}, "host_atoms_displaced_over_1_Å_at_the_start": {}, "rise_in_the_cell's_pressure_on_insertion_GPa": 0.59, "estimated_change_at_a_relaxed_volume_eV": {"solution_energy": -0.01, "barrier": 0.0}, "at_the_top": {"neighbours": {"Ru": {"count": 1, "shortest_Å": 2.09, "mean_Å": 2.09}, "Zr": {"count": 6, "shortest_Å": 2.39, "mean_Å": 2.55}}, "charge_e": -1.39, "volume_Å³": 13.7, "moment_μB": 0.0, "atoms_near": "Ru -1.05 1.24 1.32; Zr 1.30 -1.93 -0.52; Zr -1.28 0.95 -1.87; Zr 2.08 0.92 1.11; Zr -2.38 -0.99 0.40; Zr 0.08 -1.13 2.36; Zr 1.60 1.07 -1.89; Ru -1.12 -1.87 -1.79; Zr -0.83 3.49 -0.01"}, "moving_most_across_the_top": "the guest", "at_the_end": {"neighbours": {"Ru": {"count": 2, "shortest_Å": 2.23, "mean_Å": 2.25}, "Zr": {"count": 6, "shortest_Å": 2.41, "mean_Å": 2.58}}, "charge_e": -1.31, "volume_Å³": 13.0, "moment_μB": 0.0}, "jump_Å": 2.15, "neighbours_left_behind": 3, "other_atoms_that_moved_over_1_Å": ["Ru 1.3"], "band": [[0.0, 0.0], [0.6, 0.3], [1.3, 0.46], [1.5, 0.57], [1.9, 0.67], [2.1, 0.65], [2.1, 0.46], [2.1, 0.37], [2.1, 0.31]], "other_bands'_tops_eV": ["0.67", "0.68", "0.90 (unfinished)", "0.99 (unfinished)", "1.03 (unfinished)"], "moved_with_spin": false, "rise_in_the_cell's_pressure_from_start_to_top_GPa": 0.02}}, {"cell": 3, "solution_energy_eV": {"PBEsol": -0.62, "RPBE": -0.52}, "barrier_eV": {"PBEsol": 0.78, "RPBE": 0.68}, "top_over_the_element_eV": {"PBEsol": 0.16, "RPBE": 0.15}, "end_over_start_eV": {"PBEsol": 0.32, "RPBE": 0.37}, "log10_of_the_hop's_rate_per_s": {"100 °C": {"r²SCAN": 3.5, "PBEsol": 2.4, "RPBE": 3.8, "spread": 1.4}, "400 °C": {"r²SCAN": 7.9, "PBEsol": 7.3, "RPBE": 8.1, "spread": 0.8}}, "in_r²SCAN": {"start's_distance_from_the_void_Å": 0.3, "at_the_start": {"neighbours": {"Ru": {"count": 2, "shortest_Å": 2.12, "mean_Å": 2.15}, "Zr": {"count": 5, "shortest_Å": 2.4, "mean_Å": 2.51}}, "charge_e": -1.11, "volume_Å³": 12.3, "moment_μB": 0.0, "atoms_near": "Ru 0.96 0.88 1.68; Ru -1.57 0.00 -1.51; Zr -2.07 -0.67 1.00; Zr -0.59 2.37 -0.18; Zr 2.29 0.70 -0.69; Zr 0.23 -1.97 -1.65; Zr 0.81 -1.84 1.66; Zr 0.33 1.03 -3.17; Ru 2.85 -2.02 -0.03"}, "host_atoms_displaced_over_1_Å_at_the_start": {}, "rise_in_the_cell's_pressure_on_insertion_GPa": 0.37, "estimated_change_at_a_relaxed_volume_eV": {"solution_energy": -0.01, "barrier": -0.01}, "at_the_top": {"neighbours": {"Ru": {"count": 2, "shortest_Å": 2.0, "mean_Å": 2.04}, "Zr": {"count": 5, "shortest_Å": 2.39, "mean_Å": 2.72}}, "charge_e": -0.63, "volume_Å³": 11.1, "moment_μB": 0.0, "atoms_near": "Ru 1.91 -0.45 0.36; Ru -1.77 0.69 0.84; Zr -0.47 -1.73 1.58; Zr 0.00 2.33 -0.63; Zr -0.92 -0.11 -2.63; Ru 1.50 0.76 -2.23; Zr 1.49 1.29 2.21; Ru -2.61 -1.32 -0.64; Zr 1.51 -2.06 -1.62"}, "moving_most_across_the_top": "the guest", "at_the_end": {"neighbours": {"Ru": {"count": 4, "shortest_Å": 2.04, "mean_Å": 2.27}, "Zr": {"count": 4, "shortest_Å": 2.4, "mean_Å": 2.6}}, "charge_e": -0.71, "volume_Å³": 10.0, "moment_μB": 0.0}, "jump_Å": 4.23, "neighbours_left_behind": 6, "other_atoms_that_moved_over_1_Å": [], "band": [[0.0, 0.0], [0.1, 0.11], [0.74], [2.1, 0.85], [3.0, 0.9], [3.2, 0.86], [3.3, 0.87], [3.6, 0.9], [4.0, 0.6], [4.0, 0.59], [4.2, 0.44]], "other_bands'_tops_eV": ["0.97", "0.97", "0.97", "1.24", "1.14 (unfinished)", "1.24 (unfinished)"], "moved_with_spin": false, "rise_in_the_cell's_pressure_from_start_to_top_GPa": 0.33}}, {"cell": 3, "solution_energy_eV": {"r²SCAN": -0.59, "PBEsol": -0.66, "RPBE": -0.51}, "barrier_eV": {"r²SCAN": 0.66, "PBEsol": 0.66, "RPBE": 0.62}, "top_over_the_element_eV": {"r²SCAN": 0.07, "PBEsol": 0.0, "RPBE": 0.11}, "end_over_start_eV": {"r²SCAN": 0.22, "PBEsol": 0.19, "RPBE": 0.16}, "log10_of_the_hop's_rate_per_s": {"100 °C": {"r²SCAN": 4.0, "PBEsol": 4.0, "RPBE": 4.5, "spread": 0.5}, "400 °C": {"r²SCAN": 8.2, "PBEsol": 8.2, "RPBE": 8.5, "spread": 0.3}}, "in_r²SCAN": {"start's_distance_from_the_void_Å": 1.2, "at_the_start": {"neighbours": {"Ru": {"count": 3, "shortest_Å": 2.06, "mean_Å": 2.22}, "Zr": {"count": 4, "shortest_Å": 2.47, "mean_Å": 2.64}}, "charge_e": -0.86, "volume_Å³": 12.2, "moment_μB": 0.0, "atoms_near": "Ru -1.53 -0.49 -1.28; Ru 0.26 -2.12 0.01; Ru -1.78 1.52 0.78; Zr 0.82 1.49 1.80; Zr -0.31 2.16 -1.29; Zr -1.42 -1.13 1.96; Zr 2.61 0.84 -0.91; Zr 0.59 -0.56 -2.99; Zr 2.26 -1.50 1.64"}, "host_atoms_displaced_over_1_Å_at_the_start": {}, "rise_in_the_cell's_pressure_on_insertion_GPa": 0.32, "estimated_change_at_a_relaxed_volume_eV": {"solution_energy": 0.0, "barrier": 0.0}, "at_the_top": {"neighbours": {"Ru": {"count": 1, "shortest_Å": 2.05, "mean_Å": 2.05}, "Zr": {"count": 5, "shortest_Å": 2.42, "mean_Å": 2.58}}, "charge_e": -1.11, "volume_Å³": 14.0, "moment_μB": 0.0, "atoms_near": "Ru -1.31 -1.37 0.78; Zr 1.45 1.92 -0.25; Zr -0.94 0.40 -2.33; Zr 0.26 -2.39 -1.06; Zr 0.82 -0.87 2.36; Zr -0.91 1.72 1.82; Ru 1.82 -0.69 -2.16; Ru -2.87 0.47 -0.43; Zr 3.26 -0.62 0.21"}, "moving_most_across_the_top": "the guest", "at_the_end": {"neighbours": {"Ru": {"count": 3, "shortest_Å": 2.17, "mean_Å": 2.33}, "Zr": {"count": 5, "shortest_Å": 2.44, "mean_Å": 2.57}}, "charge_e": -1.04, "volume_Å³": 12.0, "moment_μB": 0.0}, "jump_Å": 3.05, "neighbours_left_behind": 5, "other_atoms_that_moved_over_1_Å": [], "band": [[0.0, 0.0], [0.1, 0.04], [0.2, 0.1], [0.7, 0.25], [0.37], [1.5, 0.51], [1.9, 0.63], [2.3, 0.56], [2.7, 0.42], [3.0, 0.3], [3.0, 0.25]], "other_bands'_tops_eV": ["0.63", "1.06", "1.06", "0.96 (unfinished)", "0.99 (unfinished)"], "moved_with_spin": false, "rise_in_the_cell's_pressure_from_start_to_top_GPa": -0.1}}], "run_times": ["a search for paths on the learned potential PET-MAD-S 1.6 (101 atoms): 4,760 s on 16 vCPUs (AMD EPYC).", "r²SCAN relaxations and elastic bands in our DFT code, for a guest in a void, 14 runs (101 atoms): 52 to 122 s each on one H100.", "searches for saddles and their ends with a learned potential, and not DFT, 6 runs (101 atoms): 84 to 120 s each on one shared H100.", "searches for lower electronic states, and single points in r²SCAN, PBEsol and RPBE, in our DFT code, 7 runs (100 to 101 atoms): 48 to 139 s each on one H100.", "a search for paths on the learned potential PET-MAD-S 1.6, 2 runs (101 atoms): 888 to 1,372 s each on 4 vCPUs (AMD EPYC, Intel Xeon).", "r²SCAN relaxation of an element's crystal in our DFT code (12 atoms): 8 s on 8 vCPUs (AMD EPYC).", "PBEsol relaxation of an element's crystal in our DFT code (12 atoms): 7 s on 8 vCPUs (AMD EPYC).", "RPBE relaxation of an element's crystal in our DFT code (12 atoms): 7 s on 8 vCPUs (AMD EPYC).", "searches for lower electronic states, and single points in r²SCAN, PBEsol and RPBE, in our DFT code, 2 runs (100 atoms): 42 to 43 s each on one H200."]}